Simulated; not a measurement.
{"subject": "A step of wet etching: the Ti–O bond of Ti(OH)₃–OSi(OH)₃, attacked in water by H₃O⁺ (hydrolysis), with 3 further water molecules", "context": "The cluster is a free molecule that stands for one site of a silicate of Ti, with no lattice to hold it. A metal starts with at most four neighbours here, fewer than it has in many solids, and so may react far more easily than its film. Its levels include its uptake of water, which is taken to be fast, so they aren't like for like with a nonmetal's. It can take up only the case's own few waters, which it shares with any second metal, so it may still have too few. The etchant is met in acid baths. Clusters and etchants are crossed systematically, so this needn't be a workable etch, and one step's rate isn't a film's etch rate.", "cluster_smiles": "O[Si](O)(O)[O:2][Ti:1]([OH])([OH])[OH]", "etchant_smiles": "[OH3+:3]", "numbered_atoms": "1 is the centre, 2 leaves it, and 3 or an atom like it attacks. Protons on N, O, S and halogens are free to move, so the names are of the starting forms.", "total_charge": 1, "method": {"search": "A learned potential (OrbMol-v2), with a correction for the solvent that we fitted to DFT, searched at random for the complexes, intermediates and saddles, with protons passing directly or by way of the other molecules. It kept only paths on which the named etchant breaks the named bond, though a water may bind the centre too, and which leave the cluster's other bonds whole. So an attack by another of the molecules, on another bond or on a capping group may be faster. It also left out structures with a further bridge to a metal, which can be much lower. Most of that search ran on a quicker network that we taught to copy the potential, which then refined the lowest. A second search tried more of the waters on each metal, and other ways of sharing them and their protons, at the minima and saddles of the likelier paths, and a third did so again at those that then seemed to decide the barrier. DFT converged those that seemed clearly lower, and ωB97M-V chose among them. B3LYP-D4 binds each of a metal's ligands about 10 kJ/mol more weakly than ωB97M-V. That, and its liking for H₃O⁺, were then allowed for in choosing those forms, the paths and the side wells. All structures are closed shells, so no path by way of radicals, or of the solid's own electrons and holes, was searched.", "structures_and_vibrations": "B3LYP-D4 in PySCF, in a C-PCM continuum of water with SMD's radii (but at least 2 Å for metals), then converged the lowest candidates, followed each saddle downhill to both its ends by relaxations in short steps, and gave the vibrations, by differences of its forces. Its basis is def2-SVP on H to F, and def2-TZVP on heavier atoms without the main groups' f functions, with diffuse functions on N, chalcogens and halogens. Every structure, vibration and energy here is from DFT or beyond. ", "energies": "Final energies are single points by PySCF, in the def2-TZVPD basis with density fitting, in SMD's continuum of water at 25 °C, with SMD18's radii for Br and I and at least 2 Å for each metal. Elements past Kr have def2's scalar-relativistic core potentials, and there is no other relativity, no spin–orbit coupling and no counterpoise correction. The second continuum is C-PCM, with 1.2 times the van der Waals radii (1.32 Å for H, and at least 2.4 Å for metals) and no surface tensions. The values in a vacuum are on the same structures. There most ions with two or more negative charges don't bind their last electrons, which only the basis holds in. CCSD(T) is a composite estimate of its basis limit in a vacuum, with ωB97M-V's solvation energy added: Hartree–Fock in quadruple zeta, MP2's correlation extrapolated from triple and quadruple zeta (both by PySCF), and Psi4's DLPNO-CCSD(T) less its local MP2 in triple zeta, with its normal cut-offs, but for a tight one on pairs and looser ones on triples. The bases are jun-cc-pV(n+d)Z for H, B to F and Al to Cl, cc-pwCVnZ for the d block, and aug-cc-pwCVnZ less its highest diffuse shell for the heavier p block, with core potentials from Cu on. The d block's outer cores and the heavier p block's d shells are correlated, and other cores are frozen. On 14 small reactions of ours, the local approximation was 0.014 eV (0.6% of their mean size) from canonical CCSD(T) on average, and at most 0.04 eV (3%), and bound every complex a little too weakly.", "charges_and_bond_orders": "Charges, Wiberg's bond orders (both in intrinsic atomic orbitals) and frontier levels are ωB97M-V's in SMD. Atoms are numbered by their lines in that point's own structure, and angles are in degrees.", "free_energies": "A free energy adds to each method's energy the zero-point and thermal terms of a rigid rotor and harmonic oscillator, with Grimme's free-rotor entropy for soft modes, at 1 mol/L. Each state is the lowest arrangement that was found for it, with no symmetry number or entropy of conformers, so values are for one bond. Changes of conformer and of hydrogen bonds, the moves of protons away from an intermediate's centre or within the reactants' and products' complexes, and a metal's uptake of water are all taken to be fast.", "barriers_and_rates": "The barrier is the largest rise in free energy along the path, from the separate reactants, their complex, or any intermediate that is reached before that rise's top. B3LYP-D4, with estimated thermal terms, judges which minima off the path are so reached. But where such a minimum seemed deep enough to raise the barrier, and its way in lay within about 30 kJ/mol of that top, ωB97M-V at 25 °C settles it for all methods. Every method's barrier is along the path that is lowest by ωB97M-V, which needn't be its own lowest. Rates are Eyring's, with no tunnelling or recrossing. The continuum is that of pure water at 25 °C at every temperature, which is a rough stand-in for a hot or concentrated bath, and its own entropy is counted in the energy. Bringing molecules together costs a gas's entropy here, so a barrier from the separate reactants probably grows too fast with temperature, by roughly 15 kJ/mol in 100 K, and these rates give no reliable activation energy."}, "known_errors": "These calculations missed their check against measurements, in every method. On 31 measured rates of molecules in water, ωB97M-V's barriers are 13 kJ/mol (17%) off on average, which is over a hundredfold in rate. It orders 49 of 53 clearly different pairs of molecules' rates rightly, but its differences are about as far off as the measured ones are large. Against 19 etch rates of Si, Ge and their compounds, each taken as one site's barrier, it's 27 kJ/mol (30%) off, and orders only 16 of 21 clear pairs rightly, so it doesn't predict selectivities. Its 22 activation energies are 30 kJ/mol (51%) too low on average. No molecule tested an oxidation, fluoride's attack on Si, or any bond of Si or Ge but Si–O, and nothing tested HfO₂, ZrO₂, a low-k film or any III–V compound but AlN. For metals, ωB97M-V's barriers are 15 kJ/mol (29%) too low on average for eight exchanges on dissolved Al and Ga. Against nine etch rates of metals' oxides they are 44 (54%) too low, and order only 8 of 14 clear pairs rightly. Water's own path also runs in such a bath, so a barrier above water's doesn't mean that this etchant slows the step. In our own tests, three new searches in place of the one, with an earlier and less thorough way of following them up, moved 102 barriers by 4 kJ/mol (6%) on average, 13 of them by over 10, and by at most 26. Converging and vibrating the structures again in a triple-zeta basis on every atom moved 21 smaller cases' barriers by 1.2 kJ/mol (1.4%) on average, and by at most 4. The forces leave out the grid's response. Adding it, on a finer grid, moved 34 structures' free energies by 0.3 kJ/mol on average (0.4% of a typical barrier), and by at most 3.", "separate_reactants": {"about": "The zero of every level is the cluster alone at 1 mol/L, and the etchant together with its waters at 1 mol/L, each in the continuum. Its metal has taken up no more water there, so the other levels include any that it then binds.", "cluster": {"centre": "Ti6", "centre's_charge": 1.55, "centre's_neighbours": [{"atoms": "Ti6–O5", "group": "O(Si), which leaves", "length_ang": 1.827, "bond_order": 0.88, "charge": -0.91, "hydrogen_bonds_accepted": 0}, {"atoms": "Ti6–O7", "group": "OH", "length_ang": 1.817, "bond_order": 0.98, "charge": -0.79, "hydrogen_bonds_accepted": 0, "angle_from_the_leaving_atom": 112}, {"atoms": "Ti6–O8", "group": "OH", "length_ang": 1.827, "bond_order": 0.93, "charge": -0.79, "hydrogen_bonds_accepted": 1, "angle_from_the_leaving_atom": 101}, {"atoms": "Ti6–O9", "group": "OH", "length_ang": 1.805, "bond_order": 1.03, "charge": -0.77, "hydrogen_bonds_accepted": 0, "angle_from_the_leaving_atom": 113}], "highest_filled_eV": -11.263, "lowest_empty_eV": 0.496}, "etchant_with_its_waters": {"molecules": "H₃O⁺ + 3 H₂O", "highest_filled_eV": -12.24, "imaginary_modes_counted_as_real_per_cm": ["30i"]}}, "mechanism": "hydrolysis, in which the metal's uptake of water isn't counted as a step of its own", "lowest_path_found": [{"point": "the reactants' complex", "molecules": "SiTiH₁₁O₉⁺ + 2 H₂O", "free_energy_at_25_C_kJ_per_mol": {"ωB97M-V": -8.2, "PBE0-D3(BJ)": 6.9, "r²SCAN-D4": 2.9, "LC-ωPBE-D3(BJ)": -2.7, "ωB97M-V in C-PCM": -14.2}, "energy_without_thermal_terms_by_ωB97M-V_kJ_per_mol": -97.6, "centre": "Ti6", "centre's_charge": 1.42, "centre's_neighbours": [{"atoms": "Ti6–O5", "group": "O(Si), which leaves", "length_ang": 1.88, "bond_order": 0.74, "charge": -0.94, "hydrogen_bonds_accepted": 0}, {"atoms": "Ti6–O7", "group": "O", "length_ang": 1.637, "bond_order": 1.99, "charge": -0.64, "hydrogen_bonds_accepted": 0, "angle_from_the_leaving_atom": 105}, {"atoms": "Ti6–O8", "group": "OH₂", "length_ang": 2.098, "bond_order": 0.38, "charge": -0.7, "hydrogen_bonds_accepted": 0, "angle_from_the_leaving_atom": 93}, {"atoms": "Ti6–O10", "group": "OH₂", "length_ang": 2.103, "bond_order": 0.38, "charge": -0.7, "hydrogen_bonds_accepted": 0, "angle_from_the_leaving_atom": 92}, {"atoms": "Ti6–O11", "group": "OH₂", "length_ang": 2.505, "bond_order": 0.13, "charge": -0.78, "hydrogen_bonds_accepted": 0, "angle_from_the_leaving_atom": 88}, {"atoms": "Ti6–O13", "group": "OH₂", "length_ang": 2.176, "bond_order": 0.3, "charge": -0.7, "hydrogen_bonds_accepted": 0, "angle_from_the_leaving_atom": 160}]}, {"point": "saddle 1", "what": "Between the two ends of its descents, Ti6–O5 breaks.", "unstable_mode_per_cm": "69i", "that_mode_mostly_changes": ["O5–Ti6"], "free_energy_at_25_C_kJ_per_mol": {"ωB97M-V": 25.6, "PBE0-D3(BJ)": 33.6, "r²SCAN-D4": 31.6, "LC-ωPBE-D3(BJ)": 26.3, "ωB97M-V in C-PCM": 30.4}, "energy_without_thermal_terms_by_ωB97M-V_kJ_per_mol": -60.0, "centre": "Ti6", "centre's_charge": 1.42, "centre's_neighbours": [{"atoms": "Ti6–O5", "group": "OH(Si), which leaves", "length_ang": 3.057, "bond_order": 0.04, "charge": -0.9, "hydrogen_bonds_accepted": 1}, {"atoms": "Ti6–O7", "group": "OH", "length_ang": 1.878, "bond_order": 0.81, "charge": -0.8, "hydrogen_bonds_accepted": 1, "angle_from_the_leaving_atom": 78}, {"atoms": "Ti6–O9", "group": "O", "length_ang": 1.63, "bond_order": 2.01, "charge": -0.63, "hydrogen_bonds_accepted": 0, "angle_from_the_leaving_atom": 163}, {"atoms": "Ti6–O10", "group": "OH₂", "length_ang": 2.098, "bond_order": 0.36, "charge": -0.7, "hydrogen_bonds_accepted": 0, "angle_from_the_leaving_atom": 58}, {"atoms": "Ti6–O12", "group": "OH₂", "length_ang": 2.077, "bond_order": 0.38, "charge": -0.7, "hydrogen_bonds_accepted": 0, "angle_from_the_leaving_atom": 90}, {"atoms": "Ti6–O13", "group": "OH₂", "length_ang": 2.123, "bond_order": 0.34, "charge": -0.71, "hydrogen_bonds_accepted": 0, "angle_from_the_leaving_atom": 76}]}, {"point": "the products' complex", "molecules": "TiH₉O₆⁺ + SiH₄O₄ + H₂O", "free_energy_at_25_C_kJ_per_mol": {"ωB97M-V": 13.1, "PBE0-D3(BJ)": 27.2, "r²SCAN-D4": 20.6, "LC-ωPBE-D3(BJ)": 18.9, "ωB97M-V in C-PCM": 11.6}, "energy_without_thermal_terms_by_ωB97M-V_kJ_per_mol": -71.8, "centre": "Ti6", "centre's_charge": 1.42, "centre's_neighbours": [{"atoms": "Ti6–O5", "group": "OH(Si), which leaves", "length_ang": 4.115, "bond_order": 0, "charge": -0.89, "hydrogen_bonds_accepted": 1}, {"atoms": "Ti6–O7", "group": "OH₂", "length_ang": 2.11, "bond_order": 0.37, "charge": -0.7, "hydrogen_bonds_accepted": 0}, {"atoms": "Ti6–O8", "group": "OH₂", "length_ang": 2.108, "bond_order": 0.37, "charge": -0.69, "hydrogen_bonds_accepted": 0}, {"atoms": "Ti6–O9", "group": "O", "length_ang": 1.654, "bond_order": 1.86, "charge": -0.64, "hydrogen_bonds_accepted": 1}, {"atoms": "Ti6–O11", "group": "OH", "length_ang": 1.855, "bond_order": 0.92, "charge": -0.82, "hydrogen_bonds_accepted": 0}, {"atoms": "Ti6–O12", "group": "OH₂", "length_ang": 2.449, "bond_order": 0.15, "charge": -0.77, "hydrogen_bonds_accepted": 0}, {"atoms": "Ti6–O13", "group": "OH₂", "length_ang": 2.192, "bond_order": 0.29, "charge": -0.72, "hydrogen_bonds_accepted": 0}]}], "barrier": {"at_25_C_kJ_per_mol": {"ωB97M-V": 33.8, "PBE0-D3(BJ)": 33.6, "r²SCAN-D4": 31.6, "LC-ωPBE-D3(BJ)": 29.0, "ωB97M-V in C-PCM": 44.5}, "range_over_the_methods_kJ_per_mol": 15.5, "that_range_as_percent_of_ωB97M-V's_barrier": 46, "by_ωB97M-V_it_runs": "from the reactants' complex to saddle 1", "its_parts_by_ωB97M-V_kJ_per_mol": {"energy_in_a_vacuum": 132.2, "the_continuum": -94.5, "zero_point_energy": -5.2, "thermal_enthalpy": -1.9, "minus_T_times_entropy": 3.1}, "the_same_rise_by_the_structures'_B3LYP-D4_kJ_per_mol": 29.5}, "rates": [{"celsius": 25, "barrier_by_ωB97M-V_kJ_per_mol": 33.8, "log10_of_the_rate_per_second_with_1_mol_per_L_of_etchant": {"ωB97M-V": 6.9, "PBE0-D3(BJ)": 6.9, "r²SCAN-D4": 7.3, "LC-ωPBE-D3(BJ)": 7.7, "ωB97M-V in C-PCM": 5.0}}, {"celsius": 80, "barrier_by_ωB97M-V_kJ_per_mol": 37.9, "log10_of_the_rate_per_second_with_1_mol_per_L_of_etchant": {"ωB97M-V": 7.3, "PBE0-D3(BJ)": 6.1, "r²SCAN-D4": 6.4, "LC-ωPBE-D3(BJ)": 7.2, "ωB97M-V in C-PCM": 6.2}}, {"celsius": 160, "barrier_by_ωB97M-V_kJ_per_mol": 55.6, "log10_of_the_rate_per_second_with_1_mol_per_L_of_etchant": {"ωB97M-V": 6.3, "PBE0-D3(BJ)": 5.3, "r²SCAN-D4": 5.5, "LC-ωPBE-D3(BJ)": 6.2, "ωB97M-V in C-PCM": 5.7}}], "net_reaction": {"about": "That bond's reaction with the neutral reagent, between separate molecules in the continuum with no explicit water, each at 1 mol/L but for water, which is pure. Against eight measured equilibria, ωB97M-V's net reactions are 28 kJ/mol (109%) too favourable for the four in which HF replaces a borate's OH, and 6 (47%) off on average for the rest.", "smiles": "O + O[Si](O)(O)[O][Ti]([OH])([OH])[OH] >> O[Si](O)(O)O + [OH][Ti]([OH])([OH])[OH]", "free_energy_at_25_C_kJ_per_mol": {"ωB97M-V": 3.1, "PBE0-D3(BJ)": 5.1, "r²SCAN-D4": 3.7, "LC-ωPBE-D3(BJ)": 4.8, "CCSD(T)": 8.7, "ωB97M-V in C-PCM": 2.5}, "energy_without_thermal_terms_by_ωB97M-V_kJ_per_mol": 30.6}, "starts_in_the_search": 11794, "series": ["M(OH)₃–OSi(OH)₃, in which what changes is the element M", "Ti(OH)₃–OSi(OH)₃ with each etchant"], "structures_ang": {"the separate cluster": ["O 0.521 -0.227 -2.953", "Si -0.075 0.520 -1.628", "O 0.066 2.094 -2.047", "O -1.636 0.092 -1.358", "O 0.772 0.167 -0.277", "Ti 0.505 -0.461 1.419", "O 1.384 -2.027 1.698", "O -1.304 -0.715 1.428", "O 1.057 0.700 2.686", "H 0.491 -1.194 -2.992", "H -0.253 2.767 -1.428", "H -1.828 -0.224 -0.451", "H 1.195 -2.852 1.221", "H -1.922 -0.311 2.059", "H 1.029 1.670 2.623"], "the reactants' complex": ["O -2.119 0.482 -1.678", "Si -1.794 1.267 -0.267", "O -0.833 2.589 -0.509", "O -3.256 1.737 0.307", "O -0.984 0.272 0.680", "Ti 0.281 -0.908 1.415", "O -0.309 -1.310 2.888", "O 1.570 0.653 1.963", "O 1.836 2.113 -0.205", "O -0.453 -2.534 0.303", "O 1.614 -0.644 -0.689", "O -0.528 -1.677 -2.180", "O 2.076 -2.123 1.607", "H -2.710 0.884 -2.333", "H -1.183 3.351 -0.997", "H -3.289 2.323 1.079", "H -1.179 -0.937 -2.171", "H 1.743 1.323 1.235", "H 2.447 2.852 -0.344", "H 1.355 1.144 2.772", "H -0.566 -2.340 -0.676", "H -1.278 -2.936 0.617", "H 1.780 0.315 -0.795", "H 1.021 -0.906 -1.423", "H -0.703 -2.202 -2.976", "H 0.926 2.452 -0.380", "H 1.979 -3.012 1.986", "H 2.555 -2.228 0.767"], "saddle 1": ["O -2.464 0.582 -0.840", "Si -1.739 -0.835 -1.204", "O -2.333 -1.340 -2.641", "O -1.954 -1.976 -0.061", "O -0.113 -0.653 -1.362", "Ti 1.515 -0.624 1.224", "O -0.037 -1.552 1.732", "O 1.115 1.645 -2.063", "O 2.655 -0.920 2.352", "O 1.884 -2.024 -0.294", "O -2.055 1.287 1.785", "O 0.592 1.144 1.802", "O 2.603 0.666 -0.063", "H -2.408 2.142 2.082", "H -3.293 -1.349 -2.774", "H -2.452 0.627 2.378", "H -0.049 -2.075 2.548", "H 1.515 1.735 -2.943", "H -1.301 -1.915 0.691", "H 0.633 2.474 -1.906", "H 1.222 -1.773 -0.987", "H 2.760 -2.021 -0.715", "H 0.253 0.195 -1.717", "H -2.378 0.897 0.091", "H -0.407 1.212 1.817", "H 0.946 2.002 1.520", "H 2.119 1.114 -0.808", "H 3.171 1.334 0.355"], "the products' complex": ["O 2.030 2.741 -0.177", "Si 1.059 2.951 -1.455", "O 1.478 4.284 -2.288", "O -0.529 3.110 -1.039", "O 1.115 1.567 -2.348", "Ti -0.121 -0.365 1.069", "O 1.047 -2.092 1.395", "O -1.550 0.963 0.268", "O 1.047 0.779 1.314", "O -0.541 -4.240 1.241", "O -1.005 -0.591 2.685", "O -1.766 -1.970 0.223", "O 0.436 -0.738 -1.018", "H 1.760 2.014 0.451", "H 2.407 4.444 -2.514", "H -0.828 3.923 -0.601", "H 1.837 -2.192 0.841", "H -0.823 -4.644 2.077", "H 0.669 1.549 -3.210", "H -1.232 1.761 -0.229", "H 0.558 -2.960 1.366", "H -2.293 0.592 -0.236", "H -0.294 -4.980 0.664", "H -0.733 -0.086 3.467", "H -2.653 -1.798 0.577", "H -1.521 -2.863 0.553", "H -0.239 -1.215 -1.527", "H 0.686 0.057 -1.550"]}, "run_times": ["search by a learned potential (OrbMol-v2) plus a model of solvation (28 atoms): 569 s on 32 vCPUs (Intel Xeon).", "convergence of saddles, with the descents to their ends, by B3LYP-D4 in C-PCM water, in PySCF, 2 runs (28 atoms): 698 to 927 s each on 16 vCPUs (AMD EPYC).", "relaxation of the lowest candidates by B3LYP-D4 in C-PCM water, in PySCF, 4 runs (28 atoms): 221 to 580 s each on 16 vCPUs (AMD EPYC).", "search by a learned potential (OrbMol-v2) plus a model of solvation, 5 runs (13 to 28 atoms): 116 to 854 s each on 16 vCPUs (AMD EPYC, Intel Xeon).", "vibrations by B3LYP-D4 in C-PCM water, in PySCF, 5 runs (28 atoms): 929 to 1,269 s each on 32 vCPUs (AMD EPYC, Intel Xeon).", "def2-TZVPD single points in PySCF, in four functionals in SMD water, and in ωB97M-V also in C-PCM and a vacuum, 6 runs (28 atoms): 707 to 1,233 s each on 8 vCPUs (AMD EPYC).", "relaxation of the lowest candidates by B3LYP-D4 in C-PCM water, in PySCF (15 atoms): 236 s on 8 vCPUs (AMD EPYC).", "vibrations by B3LYP-D4 in C-PCM water, in PySCF (15 atoms): 231 s on 16 vCPUs (AMD EPYC).", "relaxation of the lowest candidates by B3LYP-D4 in C-PCM water, in PySCF, 4 runs (3 to 13 atoms): 17 to 163 s each on 4 vCPUs (AMD EPYC).", "vibrations by B3LYP-D4 in C-PCM water, in PySCF, 4 runs (3 to 13 atoms): 7 to 149 s each on 4 vCPUs (AMD EPYC, Intel Xeon).", "search by a learned potential (OrbMol-v2) plus a model of solvation, 3 runs (3 to 9 atoms): 10 to 208 s each on 4 vCPUs (AMD EPYC, Intel Xeon).", "def2-TZVPD single points in PySCF, in four functionals in SMD water, and in ωB97M-V also in C-PCM and a vacuum, 5 runs (3 to 15 atoms): 18 to 328 s each on 4 vCPUs (AMD EPYC, Intel Xeon)."]}